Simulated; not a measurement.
{"formula": "RbNa(SH)2", "space_group": "I4/m", "property": "band gap", "method": {"name": "HSE06, without phonons or spin–orbit coupling, but for the values that name the coupling", "program": "dft", "known_error": "In our tests on crystals other than halides to which it gave 4 to 6 eV, HSE06 missed 14 measured band gaps by 0.4 eV on average, nearly always too narrow, and 28 edges of absorption by as much, either way."}, "notes": ["Coordinates of k are in the reciprocal axes of the conventional cell."], "structure": {"cell": {"a": 7.846, "c": 8.244}, "sites": [["Rb", "4e", 0, 0, 0.2345], ["Na", "4d", 0, 0.5, 0.25], ["H", "8h", 0.2679, 0.3269, 0], ["S", "8h", 0.1684, 0.665, 0]], "relaxed_in": "r²SCAN", "starting_structure": "a calculated one, made by putting other elements into a structure from the Materials Project or the Crystallography Open Database and relaxing it with the learned potential PET-OMat"}, "values": {"band_gap_eV": 4.44, "gap_type": "indirect", "valence_top_at": "zone-boundary point k = (0, 0, 1)", "conduction_bottom_at": "Γ", "least_direct_gap_eV": 4.52, "least_direct_gap_at": "Γ", "band_gap_with_spin_orbit_eV": 4.44}, "ground_state": {"method": "r²SCAN", "program": "dft", "energy_above_hull_meV_per_atom": 11, "band_gap_eV": 3.93, "magnetic_order": "none"}, "notes_on_the_results": {"notes": ["Spin–orbit coupling doesn't change the gap in r²SCAN on this structure, and so is taken not to change HSE06's."]}, "run_times": {"this_property": ["HSE06 single point with band energies (12 atoms, 3×3×3 k-mesh, bands at 4 k-points): 10 s on 16 vCPUs (Intel Xeon).", "r²SCAN+SOC single point with band energies (12 atoms, 32 k-points, with a search for the band edges over many further k-points): 11 s on 16 vCPUs (Intel Xeon).", "Together these used 5.6 vCPU-minutes.", "Of these, the runs added for a study of the band edges with spin–orbit coupling (methods run: r²SCAN+SOC) used 2.9 vCPU-minutes.", "A calculation may also rest on runs that weren't added for it."]}}